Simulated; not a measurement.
{"formula": "LiCdBO3", "space_group": "P-6", "property": "large polarons", "method": {"name": "r²SCAN, by Fröhlich's model and Feynman's solution of it, from the band masses, the Born charges and the vibrations at Γ", "program": "dft", "known_error": "In our tests on six simple semiconductors and halides, the electrons' coupling lay within 20% of the value that follows from measurements in five (listed by Devreese, arXiv:cond-mat/0004497) and was half of it in CuCl (whose measured phonon we took from memory), and holes, edges of d or f bands and compounds of Pb, Bi or Po weren't tested."}, "notes": ["Masses are in electron masses, at the polar phonons' energy from each band edge, and α is the Fröhlich coupling. The model leaves out short-range forces, which can trap a carrier whatever its α.", "The remaining notes are on the crystal's structure and ground state.", "The gap in r²SCAN is typically 20 to 30% too narrow, by our tests."], "values": {"electron_frohlich_coupling": 1.87, "electron_polaron_binding_meV": 128, "electron_polaron_mass_m_e": 0.7, "hole_frohlich_coupling": 3.89, "hole_polaron_binding_meV": 271, "hole_polaron_mass_m_e": 5.1, "mean_longitudinal_polar_phonon_meV": 66}, "structure": {"cell": {"a": 8.312, "c": 3.255}, "sites": [["Li", "3j", 0.3832, 0.0413, 0], ["Cd", "3k", 0.0302, 0.7027, 0.5], ["B", "1a", 0, 0, 0], ["B", "1c", "1/3", "2/3", 0], ["B", "1f", "2/3", "1/3", 0.5], ["O", "3j", 0.1915, 0.1055, 0], ["O", "3j", 0.2276, 0.4755, 0], ["O", "3k", 0.5402, 0.1446, 0.5]], "relaxed_in": "r²SCAN", "starting_structure": "a measured one from the Crystallography Open Database"}, "ground_state": {"method": "r²SCAN", "program": "dft", "energy_above_hull_meV_per_atom": 0, "magnetic_order": "none"}, "notes_on_the_results": {"notes": ["ε∞ is 3.15 and ε₀ is 7.17, and 1/ε∞ − 1/ε₀, as a mean over directions, is 0.178. The longitudinal polar modes that screen most lie between 32 and 167 meV. One mean stands for them only roughly.", "Electrons, at Γ: the conductivity mass is 0.49, and α uses ⟨√m⟩² = 0.49. Summed over the polar modes, α is 1.87, and with a mean phonon of 66 meV the length √(ħ/2mω) is 10.8 Å. The polaron is bound by 128 meV, and its mass is 0.70.", "Holes, at A: the conductivity mass is 2.1, and α uses ⟨√m⟩² = 2.1. Summed over the polar modes, α is 3.89, and with a mean phonon of 66 meV the length √(ħ/2mω) is 5.3 Å. The polaron is bound by 271 meV, and its mass is 5.1. So heavy a carrier, with so short a length, may really be a small polaron, which this model doesn't describe."]}, "run_times": {"this_property": ["r²SCAN DFPT Γ-point phonons, permittivity and Born charges with their ground state (18 atoms, 63 k-points, further k-points of its own for the field's response): 1.8 min on 4 vCPUs (Intel Xeon Platinum 8488C).", "r²SCAN single point with band energies, 2 runs (18 atoms, 63 k-points, bands at 49 k-points): 38 to 40 s each on 4 vCPUs (Intel Xeon).", "Together these used 12 vCPU-minutes."]}}